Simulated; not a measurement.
{"formula": "CsHF2", "space_group": "I4/mcm", "property": "refractive index and optical absorption", "method": {"name": "r²SCAN by independent particles, moved to HSE06's gap, without excitons, local fields, phonons or spin–orbit coupling", "program": "dft", "known_error": "In our tests on 54 crystals with direct gaps over 1.2 eV, it missed the refractive index measured below the gap by 3% on average, while Abbe numbers were about a quarter too high, and absorption near the edge was often only half the measured."}, "notes": ["The onsets rest on HSE06's gap, which is too narrow in such halides, and leave out excitons, which lower a real edge and so take back part of that error. In our tests on five, that gap lay from 1.5 eV under the measured edge of absorption to 0.3 above it.", "The remaining notes are on the crystal's structure and ground state.", "The gap of a halide in r²SCAN is typically 25 to 35% too narrow, by our tests."], "values": {"refractive_index_at_long_wavelengths": 1.45, "electronic_permittivity": 2.09, "refractive_index_at_589_nm": 1.45, "refractive_index_at_589_nm_by_polarisation": {"across c": 1.46, "along c": 1.45}, "birefringence_at_long_wavelengths": 0.011, "birefringence_at_589_nm": 0.011, "abbe_number": 94, "onset_of_direct_absorption_at_1_per_μm_eV": 8.96, "onset_above_band_gap_eV": 0.34, "onset_of_direct_absorption_at_10_per_μm_eV": 10.2, "direct_absorption_at_589_nm_per_μm": 0, "efficiency_of_an_ideal_solar_cell_0.5_μm_thick_by_direct_absorption_percent": 0.0}, "structure": {"cell": {"a": 6.116, "c": 7.815}, "sites": [["Cs", "4a", 0, 0, 0.25], ["H", "4d", 0, 0.5, 0], ["F", "8h", 0.1316, 0.6316, 0]], "relaxed_in": "r²SCAN", "starting_structure": "a calculated one from the Materials Project"}, "ground_state": {"method": "r²SCAN", "program": "dft", "energy_above_hull_meV_per_atom": 0, "magnetic_order": "none"}, "notes_on_the_results": {"notes": ["Every transition is moved up by 1.29 eV, which makes the least direct gap 8.62 eV, as in HSE06. That is also its band gap.", "The transition across r²SCAN's least direct gap, at Γ, is forbidden or nearly so: its Kane energy 2|p|²/m is under 0.01 eV. The first transition at that point whose mean Kane energy is 1 eV or more lies 0.30 eV higher.", "Direct absorption that is under 1 per μm, but can still matter in a thick piece, begins at the least direct gap of 8.62 eV.", "Some polarisation reaches 1 per μm at 8.94 eV, and at 9.29 eV all of them do, a spread of 0.34 eV. By axis, it is first reached at 8.94 eV across c and 9.29 eV along c.", "Up to 16 eV, the mean ε₂, smoothed, has peaks of 1.9 at 11.6 eV and 4.0 at 14.8 eV."]}, "run_times": {"this_property": ["HSE06 single point with band energies (8 atoms, 45 k-points, bands at 5 k-points): 8 s on 16 vCPUs (AMD EPYC).", "r²SCAN single point with independent-particle optics, 2 runs (8 atoms, 5×5×5 k-mesh): 7 s (1 k-point for the optics, 22 empty bands) and 65 s (34 empty bands) on 4 vCPUs (AMD EPYC).", "Together these used 6.9 vCPU-minutes."]}}